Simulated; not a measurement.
{"material": "I4/mmm In(101) on Pm-3m SrTiO₃(100)", "family": "metals on semiconductors and insulators", "design": {"substrate": "SrTiO3", "film": "In", "fit": 1}, "method": "One abrupt interface between two stoichiometric slabs in vacuum, at 0 K, with the film strained to the substrate. Indices are on the axes of each space group's standard setting. Each crystal was relaxed beforehand in r²SCAN+rVV10 in VASP. The learned potential PET-MAD ranked its faces and endings, and with D3 chose the arrangement, and but for magnetic metals and some other magnets set the film's thinning and inner displacements and each slab's far face, which DFT holds as they are. r²SCAN+rVV10 in our DFT code (PAW, 480 eV, dipole correction) relaxed up to 6 Å on each side of the interface, and the same atoms of each slab alone, for up to three pairs of endings. The values are those of the pair with the highest work of separation less the cost of its two cuts, which is the potential's less what the bare slabs gain in DFT. Band edges are those of the unstrained bulk crystals in HSE06, plus any spin–orbit shift from r²SCAN in VASP, lined up by the atoms' potentials in each slab's middle, and followed to the interface along any field there.", "check_against_measurements": {"summary": "The barriers were compared with published measurements on 249 pairs, whatever face was measured and with a pair's two barriers related by its measured gap, and were 0.45 eV off for electrons and 0.53 for holes (root mean square), with the largest misses on wide gaps. Their differences between two substrates under one metal beat predicting none, though for electrons only narrowly without the gaps of over 5 eV, but those between two metals on one substrate didn't: they were 0.44 eV off against 0.38, though 70% of those measured at 0.2 eV or more had the right sign. The works were compared with those of 62 pairs, mostly from liquid drops on ceramics or glass and then raised by 28% (the median by which the solid metals' calculated surface energies exceed their liquids' measured surface tensions), and were 0.76 J/m² too high on average, most of all on nitrides, SiC and diamond, and their differences were worse than predicting none (1.04 against 0.54 J/m²). The dipole is unchecked. Where two metals' barriers were calculated to differ by 0.65 eV or more, the measured difference was typically a third of that, so a ranking of metals is the calculation's, and may not hold in real contacts. The 25 electron barriers that were calculated at 0.6 eV or less, with 1.5 eV or more for holes, were 0.5 eV too low on average. About a fifth of the library was added after this comparison: most of its magnets, ordered alloys and semimetals, every crystal of over 24 atoms, and those with Pr, Nd or a noble gas. Eleven electron barriers with those metals, seven of them Cr's, were then 0.77 eV off, or 0.43 without Cr on BN, which was 2.2 eV too low. Three more were stopped unfinished.", "properties": {"electron barrier": {"bar": "missed, with an error in a change of substrate of 0.63 eV, against a bar of 0.40 and 1.31 for predicting no change", "least_change_taken_as_resolved": "0.65 eV"}, "hole barrier": {"bar": "missed, with an error in a change of substrate of 0.80 eV, against a bar of 0.40 and 1.71 for predicting no change", "least_change_taken_as_resolved": "0.8 eV"}}, "failed": {"a barrier's change between two metals on one substrate": "an error of 0.44 eV, against a bar of 0.40 and 0.38 for predicting no change", "work of separation": "an error in a change of 1.04 J/m², against a bar of 0.45 and 0.54 for predicting no change"}}, "warnings": ["Nothing tests how far the two crystals would react in time, or whether this interface could be grown. Other faces, endings or oxygen contents can give very different values."], "caution": "Some of these results are doubtful; see the notes after them.", "substrate": {"formula": "SrTiO3", "space_group": "Pm-3m", "face": "(100)", "cells_in_the_ending": 1, "outer_planes_before_relaxing": "SrO, TiO₂ at 2.0 Å", "on_the_relaxed_bare_face": "each element's outermost atom lies at a depth of 0.0 Å for O, 0.2 Å for Sr and 1.9 Å for Ti", "hse06_gap_eV": 3.34, "r2scan_rvv10_gap_without_spin_orbit_coupling_eV": 2.27, "spin_orbit_coupling_included": true, "bare_ionisation_energy_eV": 4.59, "bare_electron_affinity_eV": 1.25}, "film": {"formula": "In", "space_group": "I4/mmm", "face": "(101)", "cells_in_the_ending": 1, "outer_planes_before_relaxing": "In, In at 2.7 Å", "note": "The lattice lengths are the unstrained crystal's, and the bare levels the strained film's.", "bare_work_function_eV": 4.05}, "fit": "5 cells of In(101) on 3 of SrTiO₃(100), with [1-3-1] along [011], in 45.7 Å² and 100 atoms; the film is strained by −0.3% and −3.8% in the plane and +3.6% along its normal", "values": {"electron_barrier_eV": 0.45, "hole_barrier_eV": 2.88, "work_of_separation_J_per_m2": 0.68, "shortest_distance_across_A": 2.34, "interface_dipole_eV": 2.34}, "standard_errors": {}, "definitions": {"electron_barrier_eV": "The substrate's conduction edge less the Fermi level.", "hole_barrier_eV": "The Fermi level less the substrate's valence edge.", "work_of_separation_J_per_m2": "The energy to part the interface into two relaxed slabs, with the film still strained.", "shortest_distance_across_A": "The shortest distance between an atom of the substrate and one of the film.", "interface_dipole_eV": "How far joining raises the film's levels against the substrate's, from where a common vacuum level puts them."}, "search": ["the learned potential PET-MAD, with D3's dispersion, relaxed 32 placings of 2 pairs of endings, and has a work of separation of 0.69 J/m² for this one", "SrTiO₃ ends, before relaxing and in one cell of its face, in SrO, TiO₂ at 2.0 Å"], "other_endings": ["in the same DFT with SrTiO₃ ending in TiO₂, SrO at 2.0 Å, which ranks 0.03 J/m² behind: electron barrier 0.17 eV, hole barrier 3.16 eV, dipole +0.04 eV and work of separation 0.65 J/m², with a bare ionisation energy of 7.17 eV for SrTiO₃ and In–O nearest across (its joined cell's furthest atom, of In, moved 1.11 Å; less sure, for charge in r²SCAN's own bands)"], "bonding": "shortest distance across 2.34 Å (In–O, the film's atom first); contacts within 1.17 times their covalent radii and 0.7 Å of both atoms' shortest: In–O 4.4 per nm² at 2.34 Å, In–Sr 6.6 per nm² at 3.54–3.58 Å", "structure": {"cell_A": [[3.902, 3.902, 0.0], [-7.804, 3.902, 0.0], [0.0, 0.0, 44.8]], "symbols": "Ti O O Sr O Ti O O Sr O Ti O O Sr O Ti O O Sr O Ti O O Sr O Ti O O Sr O Ti O O Sr O Ti O O Sr O Ti O O Sr O Ti O O Sr O Ti O O Sr O Ti O O Sr O Ti O O Sr O Ti O O Sr O Ti O O Sr O In In In In In In In In In In In In In In In In In In In In In In In In In", "substrate_atoms": 75, "positions_from_the_learned_potential_A": [[-2.01, 5.81, 6.71], [-3.86, 5.88, 6.63], [-1.91, 3.94, 6.62], [-3.94, 3.89, 8.45], [-1.93, 5.86, 8.55], [-1.99, 5.85, 10.52], [-3.88, 5.85, 10.5], [-1.92, 3.9, 10.5], [-3.9, 3.9, 12.44], [-1.95, 5.85, 12.44], [-1.95, 5.85, 14.39], [-3.9, 5.85, 14.39], [-1.95, 3.9, 14.39], [-3.9, 3.9, 16.35], [-1.95, 5.85, 16.35], [-1.95, 5.85, 18.3], [-3.9, 5.85, 18.3], [-1.95, 3.9, 18.3], [-3.92, 3.91, 20.2], [-1.93, 5.84, 20.26], [-1.96, 5.86, 22.2], [-3.89, 5.86, 22.19], [-1.95, 3.9, 22.23], [-3.93, 3.93, 23.94], [-1.97, 5.87, 24.21], [1.89, 1.9, 6.71], [0.05, 1.98, 6.63], [-5.82, 3.94, 6.62], [3.87, 3.89, 8.45], [-5.83, 5.86, 8.55], [1.91, 1.95, 10.52], [0.02, 1.95, 10.5], [-5.82, 3.9, 10.5], [0.0, 0.0, 12.44], [1.95, 1.95, 12.44], [1.95, 1.95, 14.39], [0.0, 1.95, 14.39], [-5.85, 3.9, 14.39], [0.0, 0.0, 16.35], [1.95, 1.95, 16.35], [1.95, 1.95, 18.3], [0.0, 1.95, 18.3], [-5.85, 3.9, 18.3], [-0.0, 0.0, 20.21], [-5.85, 5.85, 20.22], [1.94, 1.95, 22.24], [-0.01, 1.95, 22.19], [-5.85, 3.89, 22.18], [0.0, 0.01, 23.99], [-5.85, 5.84, 24.09], [-2.01, 1.9, 6.71], [-3.86, 1.98, 6.63], [1.99, 3.94, 6.62], [-0.04, 3.89, 8.45], [-1.93, 1.96, 8.55], [-1.99, 1.95, 10.52], [-3.88, 1.95, 10.5], [1.98, 3.9, 10.5], [0.0, 3.9, 12.44], [-1.95, 1.95, 12.44], [-1.95, 1.95, 14.39], [-3.9, 1.95, 14.39], [1.95, 3.9, 14.39], [0.0, 3.9, 16.35], [-1.95, 1.95, 16.35], [-1.95, 1.95, 18.3], [-3.9, 1.95, 18.3], [1.95, 3.9, 18.3], [0.01, 3.89, 20.2], [-1.96, 1.96, 20.26], [-1.96, 1.95, 22.2], [-3.9, 1.95, 22.24], [1.95, 3.91, 22.19], [0.02, 3.88, 23.94], [-1.93, 1.94, 24.21], [1.4, 1.42, 38.18], [0.86, 3.24, 35.41], [2.66, 2.73, 32.67], [1.38, 1.4, 30.01], [3.89, 3.9, 27.5], [-0.94, 3.76, 38.18], [-1.48, 5.58, 35.41], [0.32, 5.07, 32.67], [-1.05, 3.75, 29.83], [-2.15, 2.17, 26.47], [2.18, 4.54, 38.18], [-2.27, 2.46, 35.41], [-0.47, 1.95, 32.67], [2.09, 4.58, 30.0], [0.73, 3.19, 27.36], [-3.28, 6.1, 38.18], [0.08, 0.12, 35.41], [-5.93, 3.51, 32.67], [-3.26, 6.02, 29.99], [-4.67, 4.67, 27.34], [-4.06, 2.98, 38.18], [-4.61, 4.8, 35.41], [-2.81, 4.29, 32.67], [-4.08, 2.88, 29.81], [-1.76, 5.65, 26.48]], "relaxed_positions_A": [[-2.01, 5.81, 6.71], [-3.86, 5.88, 6.63], [-1.91, 3.94, 6.62], [-3.94, 3.89, 8.45], [-1.93, 5.86, 8.55], [-1.99, 5.85, 10.52], [-3.88, 5.85, 10.5], [-1.92, 3.9, 10.5], [-3.9, 3.9, 12.44], [-1.95, 5.85, 12.44], [-1.95, 5.85, 14.39], [-3.9, 5.85, 14.39], [-1.95, 3.9, 14.39], [-3.9, 3.9, 16.35], [-1.95, 5.85, 16.35], [-1.95, 5.85, 18.3], [-3.9, 5.85, 18.3], [-1.95, 3.9, 18.3], [-3.91, 3.91, 20.21], [-1.93, 5.83, 20.25], [-1.95, 5.85, 22.22], [-3.89, 5.85, 22.18], [-1.95, 3.9, 22.24], [-3.94, 3.94, 23.97], [-1.98, 5.88, 24.19], [1.89, 1.9, 6.71], [0.05, 1.98, 6.63], [-5.82, 3.94, 6.62], [3.87, 3.89, 8.45], [-5.83, 5.86, 8.55], [1.91, 1.95, 10.52], [0.02, 1.95, 10.5], [-5.82, 3.9, 10.5], [0.0, 0.0, 12.44], [1.95, 1.95, 12.44], [1.95, 1.95, 14.39], [0.0, 1.95, 14.39], [-5.85, 3.9, 14.39], [0.0, 0.0, 16.35], [1.95, 1.95, 16.35], [1.95, 1.95, 18.3], [0.0, 1.95, 18.3], [-5.85, 3.9, 18.3], [-0.0, 0.0, 20.22], [-5.85, 5.85, 20.22], [1.95, 1.95, 22.24], [-0.01, 1.95, 22.17], [-5.85, 3.89, 22.18], [-0.0, 0.0, 24.02], [-5.85, 5.85, 24.09], [-2.01, 1.9, 6.71], [-3.86, 1.98, 6.63], [1.99, 3.94, 6.62], [-0.04, 3.89, 8.45], [-1.93, 1.96, 8.55], [-1.99, 1.95, 10.52], [-3.88, 1.95, 10.5], [1.98, 3.9, 10.5], [0.0, 3.9, 12.44], [-1.95, 1.95, 12.44], [-1.95, 1.95, 14.39], [-3.9, 1.95, 14.39], [1.95, 3.9, 14.39], [0.0, 3.9, 16.35], [-1.95, 1.95, 16.35], [-1.95, 1.95, 18.3], [-3.9, 1.95, 18.3], [1.95, 3.9, 18.3], [0.01, 3.89, 20.21], [-1.97, 1.97, 20.25], [-1.95, 1.95, 22.22], [-3.9, 1.95, 22.24], [1.95, 3.91, 22.18], [0.03, 3.86, 23.97], [-1.91, 1.92, 24.19], [1.67, 1.34, 38.26], [1.12, 3.16, 35.49], [2.92, 2.65, 32.74], [1.35, 1.49, 30.06], [3.86, 3.86, 27.56], [-0.67, 3.68, 38.26], [-1.22, 5.5, 35.49], [0.58, 4.99, 32.74], [-1.09, 3.85, 29.7], [-2.19, 2.14, 26.5], [2.45, 4.46, 38.26], [-2.0, 2.38, 35.49], [-0.2, 1.87, 32.74], [2.05, 4.69, 29.97], [0.78, 3.06, 27.34], [-3.01, 6.02, 38.26], [0.34, 0.03, 35.49], [-5.66, 3.43, 32.74], [-3.29, 6.07, 30.04], [-4.72, 4.68, 27.39], [-3.8, 2.9, 38.26], [-4.34, 4.72, 35.49], [-2.54, 4.21, 32.74], [-4.12, 2.96, 29.86], [-1.75, 5.62, 26.51]], "largest_force_eV_per_A": 0.009}, "notes_on_the_results": {"known_limit": "Against measurements of liquid metals on crystals with a gap, this method's works of separation did worse than predicting no change. They are those of ideal, clean faces, and can be many times the measured ones, above all on diamond, SiC and nitrides. ", "warnings": ["Alone, the slab of SrTiO₃ has states deep in its gap, as a face that isn't fully reconstructed does. Its bare levels, the dipole and the work may therefore be far from a real surface's, and so may the line-up where the crystals hardly bond.", "The calculated cell of In differs in shape from its measured one by over 5%, so the fit and the strains may not be the real crystal's."]}, "run_times": ["structure search with the learned potential PET-MAD and D3 (100 atoms): 141 s on 16 vCPUs (Intel Xeon).", "r²SCAN+rVV10 potentials and edges of a bulk crystal in our DFT code (5 atoms): 4 s on 16 vCPUs (AMD EPYC).", "HSE06 band edges of a bulk crystal in our DFT code (5 atoms): 5 s on 16 vCPUs (Intel Xeon).", "r²SCAN+rVV10 relaxation of a slab in our DFT code, 5 runs (25 to 100 atoms): 23 to 314 s each on 16 vCPUs (AMD EPYC).", "r²SCAN+rVV10 single point of a slab in our DFT code, 5 runs (25 to 100 atoms): 39 to 183 s each on 16 vCPUs (AMD EPYC)."]}